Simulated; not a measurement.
{"formula": "K4ReO4", "space_group": "C2/m", "property": "orbital make-up of the electronic states", "method": {"name": "r²SCAN, with Löwdin's projections of the states", "program": "our DFT code", "known_error": "In our tests on 61 crystals, our DFT code and VASP agreed within 0.05 eV on a centre and 1 point on a share nine times in ten, but another choice of orbitals often changes a share by 10 to 60% of itself, and typically moves a centre by 0.1 eV, or by 0.3 for an early metal's d and 0.7 for a metal's p."}, "notes": ["Our DFT code projects the states on free atoms' orbitals, made orthogonal by Löwdin's method, and our own script averages over energy, so counts and shares are approximate.", "A shell's centre is the mean energy of the middle 80% of its filled states, over all its element's atoms, and its marks are the means around their 10% and 90% points. Its count includes its share of the bonds, so a formally empty shell has one too.", "What a shell has below the lowest energy that is counted, as in the 2s bands of N, O and F, is left out, so its count can be short.", "Energies are from the valence-band top, and states are counted down to −12 eV, or −17 for K 3p. A shell may have gaps between its marks, so its centre is a mean and needn't be a level. Weight in a distant band can pull a mark far out, and the centre too.", "The shares of the highest filled and the lowest empty state are means over any states that are degenerate with them. Those within 0.3 eV can differ, since a flatter band nearby can outweigh that state.", "The rest of the states lies in shells that aren't named, such as most elements' outer s, or in no orbital, as between the atoms. Most metals' empty p shells aren't projected on, so their neighbours' counts and shares take in part of that weight.", "These states are calculated without spin–orbit coupling, which would split Re 5d.", "The remaining notes are on the crystal's structure and ground state.", "The magnetic orders were compared without spin–orbit coupling, which is strong on Re, and can change which is lowest.", "r²SCAN can choose the wrong magnetic order, or give one to a crystal that really has none."], "caution": "The crystal's structure or ground state is in some doubt; see the notes after the results.", "structure": {"cell": {"a": 9.401, "b": 6.254, "c": 6.239, "beta": 106.96}, "sites": [["K", "4i", 0.1952, 0, 0.5816], ["K", "4i", 0.3802, 0, 0.1342], ["Re", "2a", 0, 0, 0], ["O", "8j", 0.1103, 0.2095, 0.1975]], "relaxed_in": "r²SCAN", "starting_structure": "a calculated one, made by putting other elements into a structure from the Materials Project or the Crystallography Open Database and relaxing it with the learned potential PET-OMat"}, "values": {"filled_shells": {"K 3p": {"electrons_per_atom": 5.9, "centre_eV": -15.13, "lower_mark_eV": -15.4, "upper_mark_eV": -14.9}, "Re 5d": {"electrons_per_atom": 4.6, "centre_eV": -4.42, "lower_mark_eV": -6.6, "upper_mark_eV": -0.8}, "O 2p": {"electrons_per_atom": 5.0, "centre_eV": -4.34, "lower_mark_eV": -6.4, "upper_mark_eV": -2.9}}, "shares_within_0.3_eV_of_the_valence_band_top_percent": {"Re 5d": 56, "O 2p": 38, "the rest": 6}, "shares_within_0.3_eV_of_the_conduction_band_bottom_percent": {"Re 5d": 61, "O 2p": 31, "the rest": 8}, "shares_of_the_highest_filled_state_percent": {"Re 5d": 56, "O 2p": 40, "the rest": 4}, "shares_of_the_lowest_empty_state_percent": {"Re 5d": 59, "O 2p": 26, "the rest": 15}}, "ground_state": {"method": "r²SCAN", "program": "our DFT code", "energy_above_hull_meV_per_atom": 32, "magnetic_order": "antiferromagnetic"}, "notes_on_the_results": {"notes": ["The highest energy at which K 3p holds most of the states is −14.83 eV, and the next band begins 8.00 eV above that.", "The remaining notes are on the crystal's structure and ground state.", "Without a U, the gap in r²SCAN of a compound with moments on an open d shell can be several times too narrow."]}, "run_times": {"this_property": ["Our DFT code, r²SCAN single point with density of states (18 atoms, 96 k-points, 560-point k-mesh for the density of states, spin-polarised): 3.4 min on 16 vCPUs (Intel Xeon)."]}}